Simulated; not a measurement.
{"formula": "Sc4S3", "space_group": "Cmmm", "property": "phonon-limited electrical resistivity", "method": {"name": "Harmonic phonons and their coupling to the electrons by linear response in r²SCAN, without spin–orbit coupling, and then the Boltzmann equation, whose result our own script scales to the converged plasma energy", "program": "dft", "known_error": "In our tests it gave 0.35 to 1.6 times the measured resistivities of 37 compounds, and typically 0.85 times."}, "notes": ["The mesh of phonons stands for a supercell 12 Å wide. The electrons' smearing of 0.4 eV, with which the phonons were calculated, can hide a weak charge-density wave. For the sums over the Fermi surface, the phonons and their coupling were interpolated onto a much denser mesh.", "The resistivity that is given without an axis is the inverse of the conductivity's mean over directions, the mean free path is a mean too, and the plasma energy a root mean square.", "In our tests on 20 superconductors, λ in r²SCAN was typically 1.5 times the value inferred from experiment."], "values": {"resistivity_300K_microohm_cm": 48, "resistivity_by_axis_300K_microohm_cm": {"a": 70, "b": 45, "c": 38}, "resistivity_rise_300K_percent_per_K": 0.38, "resistivity_77K_microohm_cm": 5.8, "resistivity_of_8nm_wire_along_best_of_three_axes_300K_microohm_cm": 58, "current_weighted_mean_free_path_300K_nm": 5.1, "drude_lifetime_300K_fs": 12, "electronic_thermal_conductivity_by_wiedemann_franz_300K_W_per_m_K": 15, "plasma_energy_eV": 2.9, "plasma_energy_by_axis_eV": {"a": 2.6, "b": 2.8, "c": 3.3}, "root_mean_square_fermi_speed_1e6_m_per_s": 0.35, "states_of_both_spins_at_fermi_level_per_eV_per_atom": 0.5, "electron_phonon_coupling_lambda": 0.36, "transport_electron_phonon_coupling": 0.4, "phonon_energy_below_which_half_of_the_transport_coupling_lies_meV": 21, "phonon_energy_below_which_half_of_the_resistivity_at_77K_lies_meV": 19}, "structure": {"cell": {"a": 7.232, "b": 10.189, "c": 3.638}, "sites": [["Sc", "4g", 0.2498, 0, 0], ["Sc", "4j", 0, 0.2501, 0.5], ["S", "2c", 0.5, 0, 0.5], ["S", "4e", 0.25, 0.25, 0]], "relaxed_in": "r²SCAN", "starting_structure": "a calculated one from the Alexandria database"}, "ground_state": {"method": "r²SCAN", "program": "dft", "energy_above_hull_meV_per_atom": 10, "magnetic_order": "none"}, "notes_on_the_results": {"notes": ["In μΩ cm, the resistivity is 1207 times the transport coupling, λ_tr, over the square of the plasma energy in eV, times 0.93 for how fully 300 K excites the phonons, and times 0.91 for the rest: the current favours the states that scatter least, and the bands change within kT of the Fermi level. The rise with temperature and the value at 77 K are by Ziman's formula, which at 77 K lay 10 to 80% above the full Boltzmann equation in our tests.", "The wire is a square one along c, the best of three directions at right angles, whose walls scatter every electron diffusely. Wires in other directions may differ: in our two tests on cubic metals, they gave up to 7% more in NiAl, and about twice as much in ReO₃.", "The mean free path isn't scaled to the converged plasma energy, and its convergence with the mesh for the Fermi surface wasn't checked. With an eighth of the points on the mesh for the Fermi surface, the resistivity comes out within 1%, and the wire's differs by under 1%. The density of states on the mesh for the Fermi surface is 3% above the converged one, so λ is probably about as much too high. The figure that is given for the states at the Fermi level is the converged one, and not the mesh's. The phonons' own mesh wasn't refined. At q = (0, 0, 0.5), q = (0, 1, 0.5) and q = (0.5, 0.5, 0) in the reciprocal axes of the cell that is given, where a distortion would double the primitive cell, the phonons are merely interpolated, so an instability there could be missed."]}, "run_times": {"this_property": ["r²SCAN single point, 2 runs (7 atoms): 5 s (80 k-points) and 17 s (672 k-points) on 4 vCPUs (Intel Xeon 6975P-C).", "r²SCAN relaxation (7 atoms, 250 k-points, 2 steps): 16 s on 4 vCPUs (Intel Xeon Platinum 8488C).", "r²SCAN DFPT electron–phonon coupling with its ground state, Boltzmann resistivity and Eliashberg equations (7 atoms, 324 k-points, 12-point q-mesh, 6,144-point fine k- and q-mesh): 41 min on 60 vCPUs (Intel Xeon).", "Together these used 41 vCPU-hours."]}}